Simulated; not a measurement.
{"formula": "CdS", "space_group": "P6_3mc", "property": "point defect", "of": {"defect": "S on Cd's site", "site": ["Cd", "2b", "1/3", "2/3", 0.2502]}, "method": {"name": "r²SCAN+rVV10 supercell at one k-point, searched from several starting structures in PBEsol, corrected for its size, and set against HSE06's band edges", "program": "VASP 6.6.1, with our DFT code for the band edges and the permittivity, and pydefect 0.10.1 for the correction", "known_error": "This sort of defect wasn't checked systematically, but donors' levels deeper than 0.1 eV were 0.4 eV from measured ones on average, and anion vacancies' 0.6 eV; formation energies were 0.5 eV off for Schottky and Frenkel pairs, nearly all in halides, and a like calculation of neutral oxygen vacancies was 0.8 eV off."}, "notes": ["Charges from +4 to −2 were calculated, in a supercell of 56 atoms whose images lie 11.0 Å apart. There, at one mean-value k-point, away from Γ, VASP relaxed 28 defect structures with PBEsol, and then, with r²SCAN+rVV10, the best at each charge that the defect held. A relaxation stops, often at its first step in the second functional, once it is predicted to gain under 4 meV more in the first or 8 meV in the second, and that gain is counted. One that runs out of steps may have up to 50 meV left. The size correction (after Kumagai and Oba) uses a static permittivity of 8.7 to 9.0 by axis. Of two sites it is on the one that is lowest at a charge of +4, by 0.11 eV in PBEsol. Its other charges were started only there, and on another site its levels may differ.", "The remaining notes are on the crystal's structure and ground state.", "A crystal with this formula and space group has been made, but this one began from another, predicted structure, and needn't have the same arrangement of atoms.", "The gap in r²SCAN+rVV10 is typically 20 to 30% too narrow, by our tests."], "caution": "Some of these results are doubtful; see the notes after them.", "values": {"host_band_gap_eV": 2.18, "stable_charges": [2, 1, 0, -1, -2], "transition_levels": [{"charges": "+2/+1", "above_valence_band_eV": 0.16, "below_conduction_band_eV": 2.02}, {"charges": "+1/0", "above_valence_band_eV": 0.74, "below_conduction_band_eV": 1.44}, {"charges": "0/-1", "above_valence_band_eV": 1.74, "below_conduction_band_eV": 0.44}, {"charges": "-1/-2", "above_valence_band_eV": 1.91, "below_conduction_band_eV": 0.27}], "formation_energy_with_fermi_level_at_valence_band_top_eV": {"+2": 1.19, "+1": 1.35, "0": 2.09, "-1": 3.83, "-2": 5.75}, "formation_energy_with_fermi_level_in_mid_gap_eV": 2.09, "growth_for_these_energies": {"favours_the_defect": "most", "chemical_potentials_from_elements_at_0_K_eV": {"S": 0.0, "Cd": -1.57}, "in_equilibrium_with": ["elemental S"]}, "opposite_growth": {"chemical_potentials_from_elements_at_0_K_eV": {"S": -1.57, "Cd": 0.0}, "in_equilibrium_with": ["elemental Cd"], "adds_to_formation_energy_eV": 3.14}, "unpaired_electrons": {"+2": 0, "+1": 1, "0": 0, "-1": 1, "-2": 0}, "capture_of_a_carrier": {"charge_before": 1, "captures": "electron", "zero_phonon_line_eV": 1.44, "relaxation_energy_eV": 0.57, "mean_phonon_energy_meV": 20, "huang_rhys_factor": 28.6, "classical_barrier_to_nonradiative_capture_eV": 0.33, "emission_peak_if_radiative_eV": 0.87, "emission_width_at_300_K_eV": 0.41}}, "structure": {"cell": {"a": 4.141, "c": 13.489}, "sites": [["Cd", "2a", 0, 0, 0], ["Cd", "2b", "1/3", "2/3", 0.2502], ["S", "2a", 0, 0, 0.188], ["S", "2b", "1/3", "2/3", 0.4382]], "relaxed_in": "r²SCAN+rVV10", "starting_structure": "a calculated one from the Alexandria database"}, "ground_state": {"method": "r²SCAN+rVV10", "program": "our DFT code", "energy_above_hull_meV_per_atom": 0, "magnetic_order": "none"}, "notes_on_the_results": {"notes": ["Aligned by the mean electrostatic potential, HSE06's valence-band top lies 0.37 eV below r²SCAN+rVV10's, and its conduction-band bottom 0.26 eV above r²SCAN+rVV10's, whose gap is 1.55 eV with the supercell's settings. Unless it is said below, a deep level stays put while those edges move, so its depth changes by that edge's shift.", "At a charge of +2, it has 3 S at 2.07 to 2.65 Å, where Cd had 4 S at 2.53 Å (of which 1 S is now 2.74 Å away). At a charge of +1, with one unpaired electron and 77% of the atoms' spin on three S, it has 2 S at 2.08 to 2.13 Å, where Cd had 4 S at 2.53 Å (of which 2 S are now 2.90 to 2.93 Å away), and lies 0.5 Å off the site. At a charge of 0, it has 3 S at 2.23 to 2.45 Å, where Cd had 4 S at 2.53 Å (of which 1 S is now 3.32 Å away), and lies 0.9 Å off the site. At a charge of −1, with one unpaired electron and 58% of the atoms' spin on one S, it has 1 S at 2.10 Å, where Cd had 4 S at 2.53 Å (of which 3 S are now 2.76 to 3.38 Å away), and lies 1.2 Å off the site. At a charge of −2, it has 1 S at 2.10 Å, where Cd had 4 S at 2.53 Å (of which 3 S are now 3.15 to 3.62 Å away), and lies 1.8 Å off the site, and one S atom has moved 1.0 Å away from the defect's site.", "At a charge of +1 the defect can capture an electron from the conduction-band bottom, which frees 1.44 eV. The atoms then move, by 6.8 amu^½ Å in mass-weighted distance, and give 0.57 eV to phonons, so the emission peaks at 0.87 eV. Of that relaxation, 0.12 eV is the correction for the cell's size, mostly for the ions' polarisation beyond it. The motion and its forces are only those within the cell. By the forces that set off that motion, the phonons' mean energy is 20 meV, and so the Huang–Rhys factor is 29. That makes the band 0.25 eV wide at half its height in the cold, and 0.41 eV at 300 K. The two states' parabolas cross 0.33 eV up, which is the classical barrier to capture without light. Any error in HSE06's gap passes into these energies. Stiff modes rule the phonons' mean energy, so the Huang–Rhys factor is a lower bound. In our tests in GaN, this method's emission peaks were 0.15 to 0.9 eV too low.", "That near the valence-band top, and at so high a charge, (+2/+1) may not lie in the gap at all, given the error of the correction for the cell's size. That near the conduction-band bottom, and at so high a charge, (−1/−2) may not lie in the gap at all, given the error of the correction for the cell's size.", "The level (+2/+1) lies inside r²SCAN's own valence band, and would leave the gap if it moved with that edge to HSE06's. The charge −1 is stable by only 0.09 eV, which is within this method's error, so it may not be stable at all. Only the nearest neighbours are listed, so longer bonds may be left out."]}, "run_times": {"this_property": ["Our DFT code, r²SCAN single point, 2 runs (8 atoms): 5 s (72 k-points) and 13 s (243 k-points) on 4 vCPUs (AMD EPYC).", "Our DFT code, r²SCAN single point with band energies, 3 runs (8 atoms): from 8 s (72 k-points, bands at 46 k-points) to 10 s (147 k-points, bands at 4 k-points) on 4 vCPUs (AMD EPYC), summing to 27 s.", "Our DFT code, HSE06 single point (8 atoms, 72 k-points): 27 s on 16 vCPUs (AMD EPYC).", "Our DFT code, r²SCAN DFPT Γ-point phonons, permittivity and Born charges with their ground state (8 atoms, 98 k-points, 300-point k-mesh for the density and further k-points of its own for the field's response): 65 s on 16 vCPUs (AMD EPYC).", "pydefect, finite-size charge corrections, 27 runs: 2 to 5 s each on 4 vCPUs, summing to 75 s.", "Its runs, timed or not, include those on the perfect crystal, and any on an element, but not those behind its hull of competing phases."]}}